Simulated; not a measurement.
{"formula": "FeVSbO6", "space_group": "P4_2nm", "property": "lattice thermal conductivity", "of": {"temperature_K": 600}, "method": {"name": "the phonons' Boltzmann equation with three-phonon, four-phonon and isotope scattering but none by spins, and wave-like tunnelling between branches, on forces from r²SCAN+U", "program": "The DFT code, phono3py 4.13 and FourPhonon 1.3, with our own scripts for the force constants", "known_error": "In our test of r²SCAN near 300 K on 44 crystals that are bonded in three dimensions, it lay typically 13% above single crystals' measured values and 50% above polycrystals', and one in ten was off by a factor of 2. None of those was a metal or a magnet, or held hydrogen."}, "notes": ["The crystal is taken as perfectly ordered, and any mixing of its elements on one kind of site, as in a solid solution, would usually lower the conductivity, and greatly if their masses differ widely.", "The conductivity is a mean over directions, for the perfect lattice as it is at 0 K, whether or not that survives to this temperature.", "The force constants were fitted to the forces in 40 randomly displaced supercells, with Born charges found by perturbation theory with PBEsol+U, on the crystal as relaxed in that, with a U of 3.5 eV on Fe and 2.4 eV on V.", "The forces are those of the antiferromagnetic state that was calculated, at 0 K. Heat that the spins carry is left out, and so is their scattering of phonons. That scattering would lower the lattice's part, above all where the spins are disordered. In our test at 300 K, MnF₂, MnO and MnTe, and NiO and Fe₂O₃ with a U, came out at 0.7 to 1.4 times their measured conductivities, but Cr₂O₃ at 3.4 times.", "The strongest bonds set the cubic forces' share, which says little of a loosely held atom.", "The carriers' medians are weighted by the heat that each mode carries, and that of the free path needn't be the product of the other two. These medians follow whichever modes still carry the heat, so more scattering can raise them.", "Branches are counted from the lowest at each wavevector.", "The phonons' mesh has 405 wavevectors, and a listed mode's share of the heat is that of all its equivalent wavevectors together. The modes nearest Γ also stand for the longer waves that the mesh misses, so their shares, and those of the lowest frequencies, depend on the mesh.", "Tunnelling between branches is in the conductivity, and is left out of the shares of the heat and of the medians.", "The heat capacity and the diffusivity too are the vibrations' alone.", "Wavevectors q are in the reciprocal axes of the conventional cell.", "The values leave out spin–orbit coupling.", "The remaining notes are on the crystal's structure and ground state.", "In our tests on oxides, the gap in r²SCAN with a U missed measured ones by 0.5 eV on average, and was about as often too wide as too narrow.", "r²SCAN+U can choose the wrong magnetic order, or give one to a crystal that really has none."], "values": {"conductivity_W_per_m_K": 6.6, "conductivity_by_axis_W_per_m_K": {"a": 6.3, "b": 6.3, "c": 7.2}, "isotopically_pure_conductivity_W_per_m_K": 6.6, "conductivity_in_100_nm_grains_W_per_m_K": 5.1, "conductivity_by_axis_within_one_100_nm_grain_W_per_m_K": {"a": 5.0, "b": 5.0, "c": 5.3}, "frequency_below_which_heat_is_carried_in_100_nm_grains_cm-1": {"50%": 113, "90%": 296}, "percent_of_heat_by_the_lowest_three_branches_in_100_nm_grains": 58, "lattice_thermal_diffusivity_mm2_per_s": 1.9, "isochoric_heat_capacity_MJ_per_m3_K": 3.56, "heat_carriers": {"median_free_path_nm": 20, "median_speed_km_per_s": 3.9, "median_lifetime_ps": 3.6, "percent_of_heat_capacity_that_carries_half_the_heat": 0.72}, "frequency_below_which_heat_is_carried_cm-1": {"50%": 90, "90%": 268}, "percent_of_heat_by_frequency_cm-1": {"0 to 50": 20, "50 to 100": 36, "100 to 150": 22, "150 to 200": 6, "200 to 250": 5, "250 to 300": 4, "300 to 350": 3, "over 350": 4}, "percent_of_heat_by_branch": {"1": 29, "2": 19, "3": 20, "4": 5, "5": 6, "6": 1, "7 to 54": 20}, "modes_that_carry_the_most_heat": [{"branch": 1, "at": "q = (1/9, 0, 0)", "equivalent_wavevectors": 4, "frequency_cm-1": 37, "speed_km_per_s": 4.4, "lifetime_ps": 41, "percent_of_heat": 5.8}, {"branch": 3, "at": "q = (1/9, 0, 1/5)", "equivalent_wavevectors": 8, "frequency_cm-1": 88, "speed_km_per_s": 7.9, "lifetime_ps": 6.5, "percent_of_heat": 4.9}, {"branch": 3, "at": "q = (0, 0, 1/5)", "equivalent_wavevectors": 2, "frequency_cm-1": 63, "speed_km_per_s": 8.5, "lifetime_ps": 19, "percent_of_heat": 4.3}, {"branch": 3, "at": "q = (1/9, 0, 0)", "equivalent_wavevectors": 4, "frequency_cm-1": 58, "speed_km_per_s": 7.0, "lifetime_ps": 11, "percent_of_heat": 3.9}, {"branch": 1, "at": "q = (1/9, 0, 1/5)", "equivalent_wavevectors": 8, "frequency_cm-1": 44, "speed_km_per_s": 3.9, "lifetime_ps": 18, "percent_of_heat": 3.3}, {"branch": 1, "at": "q = (0, 0, 1/5)", "equivalent_wavevectors": 2, "frequency_cm-1": 33, "speed_km_per_s": 4.4, "lifetime_ps": 43, "percent_of_heat": 2.7}, {"branch": 2, "at": "q = (0, 0, 1/5)", "equivalent_wavevectors": 2, "frequency_cm-1": 33, "speed_km_per_s": 4.4, "lifetime_ps": 43, "percent_of_heat": 2.7}, {"branch": 1, "at": "q = (1/9, 1/9, 1/5)", "equivalent_wavevectors": 8, "frequency_cm-1": 47, "speed_km_per_s": 3.4, "lifetime_ps": 15, "percent_of_heat": 1.9}], "heat_capacity_weighted_anharmonic_linewidth_percent_of_frequency": 3.6, "cubic_forces_at_classical_thermal_displacements_percent_of_harmonic": 19, "four_phonon_percent_of_heat_carrying_phonons_scattering": 8, "tunnelling_percent_of_conductivity": 14}, "structure": {"cell": {"a": 4.574, "c": 9.153}, "sites": [["Fe", "2a", 0, 0, 0], ["V", "2a", 0, 0, 0.3317], ["Sb", "2a", 0, 0, 0.6643], ["O", "4c", 0.1916, 0.1916, 0.4941], ["O", "4c", 0.1951, 0.1951, 0.1679], ["O", "4c", 0.2044, 0.2044, 0.8276]], "relaxed_in": "r²SCAN+U (U = 2.5 eV on Fe and 1 eV on V)", "starting_structure": "a calculated one from the Materials Project"}, "ground_state": {"method": "r²SCAN+U", "program": "dft", "energy_above_hull_meV_per_atom": 0, "magnetic_order": "antiferromagnetic"}, "notes_on_the_results": {"notes": ["The conductivity would be 7% higher without four-phonon scattering, and unchanged in the relaxation-time approximation.", "Our own correction for the longest sound waves, which phono3py's mesh samples poorly, gives 13% of the conductivity.", "The grains' walls are taken to scatter every phonon. The conductivity in grains includes 0.93 W/(m K) of tunnelling, which was calculated again with the walls' scattering added to the modes' widths. The values by axis within one grain include tunnelling.", "Tunnelling isn't calculated again for the mean values without four-phonon scattering and with one isotope of each element, but is held at 0.93 W/(m K).", "By the fitted force constants, the lowest optical mode at Γ is 120 cm⁻¹, moving the atoms mostly perpendicular to c, with 69% of its kinetic energy on Sb, 12% on V and 10% on Fe; and the lowest mode of the waves that double the cell, at Z, is 76 cm⁻¹, moving the atoms mostly perpendicular to c, with 44% of its kinetic energy on Sb, 20% on Fe, 19% on V and 17% on O. A mode can be low because its atoms are heavy, so these shares needn't show which atom is held most loosely.", "A separate calculation of its harmonic spectrum, by frozen waves, found no imaginary mode at its own wavevectors."]}, "run_times": {"this_property": ["Drawing of randomly displaced supercells: 3 s on 4 vCPUs (AMD EPYC).", "r²SCAN+U single point, 44 runs (spin-polarised): from 54 s (108 atoms, 6 k-points) to 6.8 min (180 atoms, 12 k-points) on 16 vCPUs (AMD EPYC), summing to 99 min.", "PBEsol+U single point, 2 runs (36 atoms, 32 k-points, spin-polarised): 22 to 23 s each on 4 vCPUs (AMD EPYC).", "PBEsol+U single point (36 atoms, 100 k-points, spin-polarised): 17 s on 16 vCPUs (AMD EPYC).", "PBEsol+U search for the lowest filling of the orbitals (36 atoms, 9 k-points, spin-polarised, light settings): 35 s on 4 vCPUs (AMD EPYC).", "PBEsol+U relaxation (36 atoms, 32 k-points, spin-polarised, 6 steps): 24 s on 16 vCPUs (AMD EPYC).", "PBEsol+U single point with band energies, 3 runs (36 atoms, 100 k-points, spin-polarised): from 31 s (bands at 14 k-points) to 40 s (bands at 39 k-points) on 16 vCPUs (AMD EPYC), summing to 1.8 min.", "PBEsol+U DFPT permittivity and Born charges with their ground state (36 atoms, 36 k-points, further k-points of its own for the field's response, spin-polarised): 59 s on 16 vCPUs (AMD EPYC).", "phono3py and FourPhonon, phonon Boltzmann transport with three-phonon scattering and randomly sampled four-phonon processes, after a fit of force constants to given forces (18 atoms, 405 three-phonon q-points): 3.4 min on 16 vCPUs (AMD EPYC).", "Together these used 28 vCPU-hours."]}}